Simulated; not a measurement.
{"formula": "CsGaH4", "space_group": "Pnma", "property": "lattice thermal conductivity", "of": {"temperature_K": 600}, "method": {"name": "the phonons' Boltzmann equation with three-phonon, four-phonon and isotope scattering, and wave-like tunnelling between branches, on forces from r²SCAN", "program": "The DFT code, phono3py 4.13 and FourPhonon 1.3, with our own scripts for the force constants", "known_error": "In our tests near 300 K, some in PBEsol, crystals that were too anharmonic for this method or had imaginary modes came out at 0.3 to 4 times the measured value."}, "notes": ["The crystal is taken as perfectly ordered, and any mixing of its elements on one kind of site, as in a solid solution, would usually lower the conductivity, and greatly if their masses differ widely.", "Wavevectors q are in the reciprocal axes of the conventional cell.", "The remaining notes are on the crystal's structure and ground state.", "The gap in r²SCAN is typically 20 to 30% too narrow, by our tests."], "caution": "Some of these results are doubtful; see the notes after them.", "structure": {"cell": {"a": 9.974, "b": 5.839, "c": 7.95}, "sites": [["Cs", "4c", 0.1966, 0.25, 0.1517], ["Ga", "4c", 0.0405, 0.25, 0.704], ["H", "4c", 0.1323, 0.25, 0.5416], ["H", "4c", 0.3853, 0.25, 0.8385], ["H", "8d", 0.0735, 0.0298, 0.815]], "relaxed_in": "r²SCAN", "starting_structure": "a calculated one from the Open Quantum Materials Database"}, "values": {"conductivity_W_per_m_K": null}, "ground_state": {"method": "r²SCAN", "program": "dft", "energy_above_hull_meV_per_atom": 0, "magnetic_order": "none"}, "notes_on_the_results": {"notes": ["The conductivity isn't settled, since in displacements as large as thermal motion's at 600 K the cubic forces are 34.5% of the harmonic ones, and we trust force constants of the lattice at rest only up to 30%. The fitted force constants give no imaginary phonon.", "Its phonons' widths are on average 60.4% of their frequencies, counting none as over 100%, where we trust this perturbation theory only up to 8%. Without four-phonon scattering, whose calculated rates are unsure once they are so high, the mean width would be 13.9%. The solution itself came to 1.45 W/(m K), as a mean over directions. That and the figures below may be far off, and count as no values. In our tests, crystals that were too anharmonic mostly came out at 0.4 to 0.9 times their measured conductivities, but CuI at 4 times. The force constants were fitted to the forces in 58 randomly displaced supercells, with Born charges found by perturbation theory with r²SCAN.", "By direction, the solution came to 1.70 W/(m K) along a, 1.22 along b and 1.43 along c.", "The heat capacity is 1.63 MJ/(m³ K). In displacements as large as classical thermal motion's, the cubic forces are 35% of the harmonic ones. The strongest bonds set that figure, which says little of a loosely held atom. Over all the modes, most of which carry little heat, the phonons' widths are on average 60.4% of their frequencies, and would be 13.9% without four-phonon scattering. Four-phonon collisions make 65% of the scattering of those that carry the heat.", "Half of the heat is carried by phonons below 30 cm⁻¹, and nine tenths below 55, in a spectrum that reaches 1857 and whose widest gap runs from 834 to 1760. Half is carried by free paths of over 0.70 nm, in modes that hold 2.2% of the heat capacity. Half is carried by phonons that are faster than 1.1 km/s, and half by those that live longer than 0.66 ps. These medians follow whichever modes still carry the heat, so more scattering can raise them.", "By frequency, in steps of 10 cm⁻¹ from zero, the shares of the heat are 9, 21, 22, 21, 10, 9, 1, 2 and 2%, with 3% above 90. By branch, counted from the lowest at each wavevector, the first 6 carry 26, 21, 6, 7, 6 and 3%, and the other 66 together 30%.", "These are the 8 modes with the largest shares of the heat on this mesh of 225 wavevectors, each with its number of equivalent wavevectors, its frequency, speed and lifetime, and their joint share: branch 1 at q = (0, 0, 1/5), ×2, 9 cm⁻¹, 1.1 km/s, 8.9 ps, 3.6%; branch 2 at q = (1/5, 1/9, 0), ×4, 10 cm⁻¹, 1.1 km/s, 5.4 ps, 3.1%; branch 1 at q = (0, 1/9, 0), ×2, 7 cm⁻¹, 1.1 km/s, 8.1 ps, 2.4%; branch 3 at q = (1/5, 0, 0), ×2, 15 cm⁻¹, 2.1 km/s, 1.4 ps, 1.6%; branch 2 at q = (0, 1/9, 1/5), ×4, 15 cm⁻¹, 1.5 km/s, 1.4 ps, 1.6%; branch 1 at q = (1/5, 0, 1/5), ×4, 14 cm⁻¹, 1.3 km/s, 1.7 ps, 1.5%; branch 2 at q = (1/5, 2/9, 0), ×4, 18 cm⁻¹, 1.6 km/s, 1.6 ps, 1.5%; branch 1 at q = (1/5, 0, 0), ×2, 8 cm⁻¹, 1.2 km/s, 3.8 ps, 1.4%. The modes nearest Γ also stand for the longer waves that the mesh misses, so their shares, and those of the lowest frequencies, depend on the mesh. The four-phonon rates are sampled at random, so the lifetime and share of a mode that is scattered mostly that way can be far off.", "It would be 11% higher without four-phonon scattering, the same with one isotope of each element, and the same by relaxation times, which treat every collision as resisting the flow. Tunnelling between modes gives 97% of it, or 1.4 W/(m K), which is left out of the shares of the heat above. In grains of 100 nm, whose walls scatter every phonon, it is 1.45 W/(m K), or 100% as much. That includes 1.4 W/(m K) of tunnelling, which was calculated again with the walls' scattering added to the modes' widths. Of the heat in those grains, tunnelling aside, half is carried below 30 cm⁻¹ and nine tenths below 56, and the lowest three branches carry 53%. With tunnelling, the conductivity within such a grain is 1.70 W/(m K) along a, 1.22 along b and 1.43 along c. Tunnelling isn't calculated again for the mean values without four-phonon scattering and with one isotope of each element, but is held at 1.4 W/(m K).", "By the fitted force constants, the lowest optical mode at Γ is 17 cm⁻¹, with 55% of its kinetic energy on Cs and 40% on Ga; and the lowest mode of the waves that double the cell, at q = (0, 0, 1/2), is 19 cm⁻¹, moving the atoms mostly along a, with 59% of its kinetic energy on Cs and 39% on Ga. Under 40 cm⁻¹ the fit can be off by tens of cm⁻¹, and can hide a weak instability. A mode can be low because its atoms are heavy, so these shares needn't show which atom is held most loosely.", "At 600 K its phonons are strongly damped. Heat then also shifts their frequencies, which is left out, and can change the value by a third or more. The widths and the four-phonon share may be too high, and the conductivity too low, since the crystal has stiff bonds, with phonons up to 1857 cm⁻¹, and where such bonds swing, as in a molecular ion, this method can overstate four-phonon scattering. Hydrogen's zero-point motion is large, and its effect on the force constants is left out. In our test, r²SCAN gave LiH 1.5 times its measured conductivity, and NaH 3 times a pressed pellet's.", "In its harmonic spectrum, by frozen waves, a mode at Γ or on the zone's boundary is too soft, beside the calculation's noise, to be sure of its frequency or that it's real."]}, "run_times": {"this_property": ["Drawing of randomly displaced supercells: 2 s on 4 vCPUs (Intel Xeon).", "r²SCAN single point, 62 runs: from 7 s (72 atoms, 2×2×2 k-mesh) to 26 s (120 atoms, 9 k-points) on 16 vCPUs (AMD EPYC), summing to 14 min.", "r²SCAN DFPT permittivity and Born charges with their ground state (24 atoms, 24 k-points, further k-points of its own for the field's response): 14 s on 16 vCPUs (AMD EPYC).", "phono3py and FourPhonon, phonon Boltzmann transport with three-phonon scattering and randomly sampled four-phonon processes, after a fit of force constants to given forces (24 atoms, 225 three-phonon q-points): 4.8 min on 16 vCPUs (AMD EPYC).", "Together these used 5.1 vCPU-hours."]}}